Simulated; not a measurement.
{"formula": "ZnS", "space_group": "F-43m", "property": "a dopant's or impurity's charge states, levels and formation energy", "of": {"defect": "I on S's site"}, "series": ["Guests on S's site in ZnS (F-43m)", "I on S's site in different crystals"], "results": {"r²SCAN": {"method": {"name": "r²SCAN supercell at one k-point, searched from several starting structures in PBEsol, corrected for its size, and set against HSE06's band edges, with the energies of the states that are stable or nearly so from a larger supercell of 128 atoms", "program": "VASP 6.6.1 for the supercells and the alignment of the band edges, and our DFT code for the host's permittivities, gap in HSE06 and competing phases, with our own scripts for the search, the relaxations and the size correction", "known_error": "As it's run here, 16 levels of single donors were 0.12 eV from measured ones on average, or 39% of their mean depth. It gave no value for 4 more, which may be the harder ones. The tests of the method as it's run here weren't blind: the calculation, and our rules for which values count, were refined after results on those cases had been seen, though nothing was fitted to them. With earlier builds and no larger supercell, a blind test missed our pass mark on 20 donors, whose depths were 0.15 eV from measured ones on average (75% of the mean depth). Formation energies were checked only for 8 interstitial 3d metals in Si, and were 0.43 eV (16%) from measured ones on average, and mostly too low.", "formation_energies": "They are VASP's, all raised by 0.02 eV, which is our DFT code's difference from it on single points at a charge of +1, each with its own elements. That is because VASP's PAW files here are lighter."}, "values": {"host_band_gap_in_HSE06_eV": 3.38, "stable_charges": [1, 0], "transition_levels": [{"charges": "+1/0", "rests_on": "a hydrogen-like model with r²SCAN's band mass", "above_valence_band_eV": 3.34, "below_conduction_band_eV": 0.04, "kind": "shallow donor"}], "formation_energy_with_fermi_level_at_valence_band_top_eV": {"+1": -1.12, "0": 2.22, "-1": 5.99}, "formation_energy_with_fermi_level_in_mid_gap_eV": 0.57, "growth_for_these_energies": {"favours_the_defect": "most", "chemical_potentials_from_elements_at_0_K_eV": {"I": -1.06, "S": -1.97}, "in_equilibrium_with": ["I₂ gas at 1000 K and 1 bar", "elemental Zn"]}}, "bader_charges": {"method": "Bader's partition of r²SCAN's density in our DFT code, on VASP's structures and spins, in units of e. They are usually much smaller than formal charges.", "by_the_cell's_charge": {"+1": {"guest": -0.4, "atom_that_it_replaces": -0.97, "nearest_neighbours": [{"element": "Zn", "count": 4, "mean_charge": 0.94, "in_the_perfect_crystal": 0.97}]}}}, "second_code": {"method": "Our DFT code repeated the stable states in r²SCAN as single points on VASP's structures and spins, with its own PAW files and its own energies of the elements. It then searched each for a lower electronic state, with the spin free and the atoms held. The structures, the band edges, any change in a larger supercell and any hydrogen-like estimate are taken from the first calculation, so those aren't checked.", "formation_energy_from_the_elements_in_mid_gap": {"VASP_eV": 1.45, "dft_eV": 1.47, "difference_as_percent": 1.4}, "search_by_charge": {"+1": "It found no state more than 0.05 eV lower."}}}, "HSE06": {"method": {"name": "HSE06 supercell at one k-point, with the atoms relaxed from where r²SCAN left them after a search in PBEsol, and corrected for its size, with r²SCAN's changes of energy in a larger supercell of 128 atoms", "program": "Our DFT code, after the semilocal runs in VASP 6.6.1, with our own scripts for the search, the relaxations and the size correction", "known_error": "As it's run here, 19 levels of single donors were 0.10 eV from measured ones on average, or 32% of their mean depth. It gave no value for 1 more, which may be the harder ones. The tests of the method as it's run here weren't blind: the calculation, and our rules for which values count, were refined after results on those cases had been seen, though nothing was fitted to them. With an earlier build of VASP, no larger supercell and the atoms held, a blind test missed our pass mark on 20 donors, whose depths were 0.13 eV from measured ones on average (59% of the mean depth)."}, "values": {"host_band_gap_eV": 3.38, "stable_charges": [1, 0], "transition_levels": [{"charges": "+1/0", "rests_on": "a hydrogen-like model with r²SCAN's band mass", "above_valence_band_eV": 3.34, "below_conduction_band_eV": 0.04, "kind": "shallow donor"}]}}, "DD-RSH-CAM": {"method": {"name": "DD-RSH-CAM supercell at one k-point, with the atoms relaxed from where r²SCAN left them after a search in PBEsol, and corrected for its size, with r²SCAN's changes of energy in a larger supercell of 128 atoms", "program": "Our DFT code, after the semilocal runs in VASP 6.6.1, with our own scripts for the search, the relaxations and the size correction", "known_error": "As it's run here, 20 levels of single donors were 0.15 eV from measured ones on average, or 50% of their mean depth, and mostly too deep. The tests of the method as it's run here weren't blind: the calculation, and our rules for which values count, were refined after results on those cases had been seen, though nothing was fitted to them. With an earlier build of VASP, no larger supercell and the atoms held, a blind test missed our pass mark on 17 donors, whose depths were 0.19 eV from measured ones on average (79% of the mean depth)."}, "values": {"host_band_gap_eV": 4.09, "stable_charges": [1, 0], "transition_levels": [{"charges": "+1/0", "rests_on": "a hydrogen-like model with r²SCAN's band mass", "above_valence_band_eV": 4.06, "below_conduction_band_eV": 0.04, "kind": "shallow donor"}]}}}, "agreement": "The functionals r²SCAN, HSE06 and DD-RSH-CAM agree that this defect can turn positive (a donor level), and that it is stable at a charge of +1 and 0. A level counts here however deep it is, and needn't dope the crystal. The one level that can be compared is (+1/0): r²SCAN, HSE06 and DD-RSH-CAM make it shallow by the same hydrogen-like model, and differ by under 1% of the gap. These results aren't independent: the hybrids start from r²SCAN's structures and spins, or from each other's, and try no other charge, and r²SCAN takes HSE06's band edges.", "formation_energy_from_the_elements_in_mid_gap": {"about": "The guest comes from its element at 0 K, and any atom that it replaces returns to its own, so no compound limits their chemical potentials. The Fermi level is in the middle of HSE06's gap, and each method has its own lowest charge there. The elements have r²SCAN's structures and magnetic orders in each method, but for weak moments and moves worth under 0.05 eV, and any change that r²SCAN found in a larger supercell is added in each. Unless it's noted otherwise, the r²SCAN and rev-vdW-DF2 values are VASP's, shifted by our DFT code's difference from it on single points in r²SCAN. The HSE06 value comes from the same code and supercells as its levels, with no dispersion forces. The rev-vdW-DF2 value comes from single points in VASP on r²SCAN's structures and spins, at each charge within 0.5 eV of the lowest in r²SCAN. HSE06's and rev-vdW-DF2's formation energies haven't been checked against measurements.", "r²SCAN": {"program": "VASP, shifted towards our DFT code", "charge": 1, "energy_eV": 1.47}, "HSE06": {"program": "our DFT code", "charge": 1, "energy_eV": 1.46, "by_charge_with_fermi_level_at_valence_band_top_eV": {"+1": -0.22}}, "rev-vdW-DF2": {"program": "VASP, shifted towards our DFT code", "charge": 1, "energy_eV": 1.5}, "agreement": {"on_the_sign": "they agree", "spread_eV": 0.04, "spread_as_percent_of_the_mean_size": 3}}, "explaining_quantities": {"about": "These are for the first supercell, and the charges that came out stable, except those whose energy is only an estimate. Each functional relaxes from the last one's structure, and stops once it's predicted to gain under 8 meV more (16 in r²SCAN, after its first step), so distances may be a few hundredths of an Å off its own minimum, or still the last one's. One k-point can split bonds that should be equal, by as much as 6% for a soft centre in a narrow gap, and so a splitting of that size doesn't show a real distortion. A guest's move off its site may be false too. Orbitals are Kohn–Sham ones at the supercell's one k-point, which misses the band edges, and count from that functional's own valence-band top with no correction for the cell's charge, so they aren't transition levels. The nearest atoms needn't all be bonded.", "host_band_edges_on_r²SCAN's_structure_with_the_mean_potentials_aligned": {"r²SCAN": {"valence_band_top_eV": 0.0, "conduction_band_bottom_eV": 2.7}, "HSE06": {"valence_band_top_eV": -0.45, "conduction_band_bottom_eV": 2.92}}, "host_static_permittivity_in_r²SCAN_principal_values": [8.5, 8.5, 8.5], "r²SCAN": {"moments_and_shares": "within VASP's atomic spheres", "nearest_atoms_of_the_replaced_atom_Å": {"Zn": [2.33, 2.33, 2.34, 2.34]}, "by_charge": {"+1": {"no_atom_moved_in_this_functional": true, "nearest_atoms_Å": {"Zn": [2.68, 2.68, 2.71, 2.71]}, "guest_off_its_site_Å": 0.0, "largest_move_of_a_host_atom_Å": 0.37, "the_cell's_moment_μB": 0, "highest_filled_orbital": {"eV": -0.13, "percent_on_the_guest": 2}, "lowest_empty_orbital": {"eV": 3.56, "percent_on_the_guest": 1}}}}, "HSE06": {"moments_and_shares": "Hirshfeld's and Voronoi's, in our DFT code", "nearest_atoms_of_the_replaced_atom_Å": {"Zn": [2.33, 2.33, 2.34, 2.34]}, "by_charge": {"+1": {"nearest_atoms_Å": {"Zn": [2.68, 2.69, 2.69, 2.7]}, "guest_off_its_site_Å": 0.01, "largest_move_of_a_host_atom_Å": 0.37, "the_cell's_moment_μB": 0, "highest_filled_orbital": {"eV": -0.16, "percent_on_the_guest": 2}, "lowest_empty_orbital": {"eV": 4.28, "percent_on_the_guest": 1}}}}, "DD-RSH-CAM": {"moments_and_shares": "Hirshfeld's and Voronoi's, in our DFT code", "nearest_atoms_of_the_replaced_atom_Å": {"Zn": [2.33, 2.33, 2.34, 2.34]}, "by_charge": {"+1": {"nearest_atoms_Å": {"Zn": [2.68, 2.68, 2.69, 2.69]}, "guest_off_its_site_Å": 0.01, "largest_move_of_a_host_atom_Å": 0.36, "the_cell's_moment_μB": 0, "highest_filled_orbital": {"eV": -0.17, "percent_on_the_guest": 2}, "lowest_empty_orbital": {"eV": 5.02, "percent_on_the_guest": 0}}}}}, "structure": {"host": {"relaxed_in": "r²SCAN", "relaxed_by": "our DFT code", "cell": {"a": 5.39}, "sites": [["Zn", "4a", 0, 0, 0], ["S", "4c", 0.25, 0.25, 0.25]], "starting_structure": "a measured one from the Crystallography Open Database"}, "defect_in_r²SCAN": {"supercell_vectors_Å": [[-8.085, 0.0, 8.085], [0.0, 8.085, 8.085], [-8.085, 8.085, 0.0]], "the_16_nearest_atoms_from_the_guest_by_charge_Å": {"+1": [["Zn", 1.55, -1.54, 1.55], ["Zn", -1.56, -1.54, -1.55], ["Zn", 1.56, 1.57, -1.56], ["Zn", -1.56, 1.57, 1.56], ["S", 2.72, -2.72, -0.02], ["S", 0.02, -2.72, -2.72], ["S", -0.02, -2.72, 2.72], ["S", 2.72, -0.02, -2.72], ["S", -2.72, -2.72, 0.02], ["S", 2.72, 0.03, 2.72], ["S", -2.72, 0.03, -2.73], ["S", 2.72, 2.72, 0.02], ["S", -2.73, -0.02, 2.73], ["S", -0.02, 2.73, -2.73], ["S", 0.02, 2.73, 2.73], ["S", -2.73, 2.73, -0.03]]}}}, "notes": {"on all the methods": ["Charges from +1 to −1 were calculated, in a supercell of 54 atoms whose images lie 11.4 Å apart. There, at one mean-value k-point, away from Γ, VASP relaxed 43 defect structures with PBEsol, and then, with r²SCAN, the best at each charge that the defect held. A relaxation stops, often at its first step in the second functional, once it is predicted to gain under 4 meV more in the first or 8 meV in the second (16 after its first step), and that gain is counted. One that runs out of steps may have up to 50 meV left. The size correction (after Kumagai and Oba) uses a static permittivity of 8.5. Of the structures in PBEsol, 28 began from random distortions, at charges of +1, 0 and −1, and 14 of these came to no usable end. Where PBEsol left other forms near the best there, the lowest few were relaxed in r²SCAN too. Last, two in PBEsol began from the best structure of a nearby charge. That stage found no clearly lower state that is counted.", "Only the nearest neighbours are listed, so longer bonds may be left out.", "Every value leaves out spin–orbit coupling, which in r²SCAN narrows the host's gap by 0.02 eV (1%).", "The host was relaxed with its symmetry kept. On a coarser k-mesh that both codes took, VASP's gap with the supercell's PAW files differs from our DFT code's in HSE06 by −0.023 eV (−0.7%), and in DD-RSH-CAM by −0.018 eV (−0.4%).", "DD-RSH-CAM's share of exact exchange comes from the electronic permittivity in r²SCAN, and wasn't made self-consistent. Fitted to the screening in the random-phase approximation on r²SCAN's bands, its inverse range is 1.30 Å⁻¹.", "The search can still miss a lower structure. In 91 settled defects of a random sample, twelve further random starting structures at each charge that they held lowered the least energy at some Fermi level by over 0.1 eV in 11, in r²SCAN's first supercell. The median of those falls was 0.4 eV (17% of the gap), and the largest 1.9 eV. Counting unstable charges too, 27 of 424 states fell by over 0.1 eV. This record's values include no such further random structures.", "To scale any error here, 0.1 eV is 3% of this crystal's gap in HSE06. The tests and other runs of ours that the methods' notes cite mostly used earlier builds of the programs."], "on r²SCAN": ["Aligned by the mean electrostatic potential, HSE06's valence-band top lies 0.45 eV below r²SCAN's, and its conduction-band bottom 0.22 eV above r²SCAN's, whose gap is 2.70 eV with the supercell's settings. Unless it is said below, a deep level stays put while those edges move, so its depth changes by that edge's shift.", "With r²SCAN, VASP also relaxed the states that are stable or nearly so in a larger supercell, of 128 atoms whose images lie 15.2 Å apart, and corrected them likewise. That changed their energies by −0.04 eV at +1. The results include those changes, while the structures are the first cell's. Any other charge takes the change of the nearest one that was repeated. Counting from the valence-band top, the first cell alone gave (+1/0) shallow, about 0.038 eV from the conduction-band bottom by a hydrogen-like model.", "The level (+1/0) is shallow: no deeper state of its electron was found by a search that began in PBEsol, and a hydrogen-like model with a calculated band mass of 0.2 free-electron masses binds it by roughly 0.038 eV. No negative state was found to be stable in the gap (though the crossing (+1/−1) lies only 0.18 eV inside the conduction band).", "At a charge of +1, it has 4 Zn at 2.68 to 2.71 Å, where S had 4 Zn at 2.33 Å.", "At a charge of −1 it or the atoms near it can rearrange, but the best such structure that was found misses being stable by 0.39 eV where it comes nearest: it has 3 Zn at 2.66 Å, where S had 4 Zn at 2.33 Å (of which 1 Zn is now 3.60 Å away), and one Zn atom has moved 1.3 Å away from the defect's site.", "I₂ is taken as no richer than at 1000 K and 1 bar, and all else is at 0 K. With the Fermi level less than 1.12 eV above the valence-band top its energy is below zero, so it would form until it had pushed the Fermi level back.", "The supercell's shape and volume were held, and the strain around this I reaches its images, so the formation energies may be too high or too low.", "HSE06 often makes so wide a gap too narrow, by a few tenths of an eV or, in the widest, by over 2 eV, so levels may lie further from one edge or both than is given, and one just inside the true gap may be missed. The edges' error also passes into the formation energies of charged states, and of those with a shallow or localised carrier.", "The chemical potentials rest on energies at 0 K in r²SCAN, by our DFT code, of the elements, the host and any competing phases, each relaxed within its symmetry and searched for lower magnetic states in small cells. Those phases were picked from lists of known and predicted crystals by earlier calculations and learned potentials' estimates, so one may have been missed. Unmeasured cells that seem to be only the host with a little of the guest weren't counted."], "on HSE06": ["Our DFT code then relaxed the perfect cell and four of the defect's structures in HSE06, on the same lattice. The perfect cell's atoms hardly moved. The valence-band top is the perfect cell's highest level, moved by HSE06's step from its k-point to the true top, and the gap of 3.4 eV is HSE06's by our DFT code.", "At each structure's end our DFT code searched for a lower electronic state, with the net spin free. The atoms were held in that search, so it can miss a state that is lower only once they have moved. For the states that count it found none more than 0.03 eV lower.", "With r²SCAN, VASP also relaxed the states that are stable or nearly so in a larger supercell, of 128 atoms whose images lie 15.2 Å apart, and corrected them likewise. That changed their energies by −0.04 eV at +1. HSE06 wasn't run in that cell, and its energies at those charges are given the same changes. Any other charge takes the change of the nearest one that was repeated.", "As the Fermi level rises through the gap, the defect's charge goes from +1 to 0. (+1/0) is shallow: no deeper state of its electron was found, and a hydrogen-like model with a calculated band mass of 0.2 free-electron masses binds it by roughly 0.038 eV. No negative state was found to be stable in the gap (though the crossing (+1/−1) lies only 0.28 eV inside the conduction band).", "Counting from the valence-band top, the study from r²SCAN's energies, in the same gap, has (+1/0) shallow, about 0.038 eV from the conduction-band bottom by a hydrogen-like model.", "At a charge of +1, it has 4 Zn at 2.69 Å, where S had 4 Zn at 2.33 Å.", "At a charge of −1 it can rearrange, but the best such structure that was found misses being stable by 0.59 eV where it comes nearest: it has 3 Zn at 2.66 Å, where S had 4 Zn at 2.33 Å (of which 1 Zn is now 3.50 Å away), and one Zn atom has moved 1.2 Å away from the defect's site.", "The defect's own relaxation in HSE06 gained 0.00 eV at +1, 0.00 eV at 0 and 0.02 eV at −1.", "A shallow level's depth isn't the hybrid's own, since the model takes the mass and permittivity that the study in r²SCAN used. HSE06 often makes so wide a gap too narrow, by a few tenths of an eV or, in the widest, by over 2 eV, so levels may lie further from one edge or both than is given, and one just inside the true gap may be missed."], "on DD-RSH-CAM": ["Our DFT code then relaxed the perfect cell and four of the defect's structures in DD-RSH-CAM, on the same lattice. The perfect cell's atoms hardly moved. The valence-band top is the perfect cell's highest level, moved by DD-RSH-CAM's step from its k-point to the true top, and the gap of 4.1 eV is DD-RSH-CAM's by our DFT code. DD-RSH-CAM's share of exact exchange falls from 100% at short range to 18% at long range, which is the inverse of the crystal's electronic permittivity, and is half way between at 0.4 Å.", "At each structure's end our DFT code searched for a lower electronic state, with the net spin free. The atoms were held in that search, so it can miss a state that is lower only once they have moved. For the states that count it found none more than 0.03 eV lower.", "With r²SCAN, VASP also relaxed the states that are stable or nearly so in a larger supercell, of 128 atoms whose images lie 15.2 Å apart, and corrected them likewise. That changed their energies by −0.04 eV at +1. DD-RSH-CAM wasn't run in that cell, and its energies at those charges are given the same changes. Any other charge takes the change of the nearest one that was repeated.", "As the Fermi level rises through the gap, the defect's charge goes from +1 to 0. (+1/0) is shallow: no deeper state of its electron was found, and a hydrogen-like model with a calculated band mass of 0.2 free-electron masses binds it by roughly 0.038 eV. No negative state was found to be stable in the gap (though the crossing (+1/−1) lies only 0.07 eV inside the conduction band).", "Counting from the valence-band top, the study from r²SCAN's energies, in HSE06's gap of 3.4 eV, has (+1/0) shallow, about 0.038 eV from the conduction-band bottom by a hydrogen-like model.", "At a charge of +1, it has 4 Zn at 2.69 Å, where S had 4 Zn at 2.33 Å.", "At a charge of −1 it can rearrange, but the best such structure that was found misses being stable by 0.18 eV where it comes nearest: it has 3 Zn at 2.65 Å, where S had 4 Zn at 2.33 Å (of which 1 Zn is now 3.45 Å away), and one Zn atom has moved 1.2 Å away from the defect's site.", "The defect's own relaxation in DD-RSH-CAM gained 0.00 eV at +1, 0.01 eV at 0 and 0.05 eV at −1.", "A shallow level's depth isn't the hybrid's own, since the model takes the mass and permittivity that the study in r²SCAN used."]}, "run_times": ["HSE06 single point, with a search for lower states, in our DFT code (54 atoms): 116 s on 8 vCPUs (AMD EPYC).", "HSE06 relaxation, with a search for lower states, in our DFT code, 5 runs (54 atoms): 53 to 176 s each on 8 vCPUs (AMD EPYC).", "HSE06 band edges of the host in our DFT code (2 atoms): 4 s on 16 vCPUs (AMD EPYC).", "DD-RSH-CAM single point, with a search for lower states, in our DFT code (54 atoms): 165 s on 8 vCPUs (AMD EPYC).", "DD-RSH-CAM relaxation, with a search for lower states, in our DFT code, 5 runs (54 atoms): 70 to 342 s each on 8 vCPUs (AMD EPYC).", "DD-RSH-CAM band edges of the host in our DFT code (2 atoms): 7 s on 16 vCPUs (AMD EPYC).", "HSE06 single point of a reference in our DFT code, 2 runs (4 to 32 atoms): 17 to 44 s each on 8 vCPUs (AMD EPYC).", "r²SCAN single point, with a search for lower states, in our DFT code, 2 runs (54 atoms): 91 to 120 s each on 8 vCPUs (Intel Xeon).", "r²SCAN single point of a reference in our DFT code, 2 runs (4 to 32 atoms): 3 to 6 s each on 8 vCPUs (AMD EPYC)."]}